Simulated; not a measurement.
{"formula": "Zr5SnSi2", "space_group": "I4/mcm", "property": "relaxed structure and formation energy", "method": {"name": "r²SCAN", "program": "dft", "known_error": "On alloys and other crystals with few anions or none in our tests, it missed measured formation enthalpies by 0.05 eV per atom and volumes by 1.5% on average. Its competing phases and elements may have used any of our builds. Put on one zero, their energies agreed within 0.13 meV per atom in nine of ten, but about one magnetic run in fifty ended in another state."}, "notes": ["A learned potential took the relaxation's first steps, and DFT finished it. No distortion of lower symmetry was looked for, except any that an order of spins or orbitals brings, so the crystal may be unstable against one.", "The values with spin–orbit coupling rest on a further run, with no atom moved. All the others leave it out.", "The hull is built from a list of measured and predicted phases of these elements, in the same method. Most of those were relaxed by a learned potential and then loosely by DFT, which in a few left the potential's cell as it was.", "In our tests the cohesive energies of 22 transition metals missed by 0.4 eV per atom on average, and a compound carries its elements' errors in proportion.", "The states at the Fermi level are averaged over about 0.1 eV.", "A label such as Zr1 counts that element's sites, in the structure's order.", "Our list of phases has no other structure of this formula, so none was compared.", "r²SCAN puts grey tin, the reference for Sn, about 0.1 eV per atom too far below white tin, the metal (against the real difference in Mehl et al., arXiv:2010.07168). So a metal's formation energy can be about 0.1 eV too high for each Sn atom, as our fit to measured intermetallics also finds, with a wide scatter. That changes its energy above the hull only where elemental Sn is a competing phase."], "values": {"formation_energy_eV_per_atom": -0.796, "energy_above_hull_meV_per_atom": 13, "cohesive_energy_eV_per_atom": 5.93, "band_gap_eV": 0.0, "states_at_fermi_level_per_eV_per_atom": 0.8, "unenhanced_sommerfeld_coefficient_mJ_per_K2_per_mol_of_atoms": 1.88, "density_g_per_cm3": 6.44, "volume_Å3_per_atom": 20.34, "magnetic_order": "none", "formation_energy_with_spin_orbit_eV_per_atom": -0.797, "band_gap_with_spin_orbit_eV": 0.0, "states_at_fermi_level_with_spin_orbit_per_eV_per_atom": 0.8, "dimensions_of_bonding": 3, "is_polar": false, "nearest_neighbours_Å": {"Si–Si": 2.58, "Zr–Si": 2.76, "Zr–Sn": 3.0}, "neighbours": {"Zr1": "4 Si at 2.80 Å, 2 Sn at 3.21 Å and 8 Zr at 3.22 Å", "Zr2": "3 Si (1 at 2.76 and 2 at 2.78 Å), 2 Sn at 3.00 Å and 11 Zr at 3.22 to 3.76 Å", "Sn": "10 Zr (8 at 3.00 and 2 at 3.21 Å)", "Si": "1 Si at 2.58 Å and 8 Zr (2 at 2.76, 4 at 2.78 and 2 at 2.80 Å)"}, "lowest_mixture_of_other_formulas": [{"formula": "Zr5Sn2Si", "space_group": "I4/mcm", "share_of_atoms": 0.5, "formation_energy_eV_per_atom": -0.726, "structure_is_from": "our own calculations"}, {"formula": "Zr3Si2", "space_group": "P4/mbm", "share_of_atoms": 0.312, "formation_energy_eV_per_atom": -0.928, "structure_is_from": "the Materials Project"}, {"formula": "Zr2Si", "space_group": "I4/mcm", "share_of_atoms": 0.188, "formation_energy_eV_per_atom": -0.827, "structure_is_from": "the Materials Project"}], "energy_above_that_mixture_meV_per_atom": 13}, "structure": {"cell": {"a": 7.118, "c": 12.848}, "sites": [["Zr", "4c", 0, 0, 0], ["Zr", "16l", 0.1654, 0.6654, 0.1409], ["Sn", "4a", 0, 0, 0.25], ["Si", "8h", 0.3718, 0.8718, 0]], "relaxed_in": "r²SCAN", "before_relaxation": {"source": "a calculated one from the Alexandria database", "space_group": "I4/mcm", "cell": {"a": 7.135, "c": 12.84}, "sites": [["Zr", "4c", 0, 0, 0], ["Zr", "16l", 0.1651, 0.6651, 0.1414], ["Sn", "4a", 0, 0, 0.25], ["Si", "8h", 0.3711, 0.8711, 0]]}}, "notes_on_the_results": {"notes": ["The formation energy is relative to ω-Zr (lower in r²SCAN than its usual form), grey Sn and diamond Si.", "The relaxed crystal is itself among the listed phases, one from Alexandria.", "No lower state came from starting with parallel or opposed spins."]}, "run_times": {"relaxation_and_ground_state": ["The learned potential PET-MAD, first guess at the structure, which DFT may not use (16 atoms): 13 s on 4 vCPUs (AMD EPYC).", "r²SCAN single point, 11 runs: from 12 s (16 atoms, 5×5×5 k-mesh, light settings) to 40 s (32 atoms, 64 k-points, spin-polarised, light settings) on 4 vCPUs, summing to 4.6 min.", "r²SCAN single point, 6 runs (spin-polarised, light settings): from 17 s to 28 s (both of those: 16 atoms, 5×5×5 k-mesh) on 16 vCPUs (AMD EPYC), summing to 2.0 min.", "r²SCAN relaxation (16 atoms, 147 k-points, 6 steps): 19 s on 4 vCPUs (AMD EPYC 9R45).", "r²SCAN single point with band energies (16 atoms, 147 k-points, bands at 94 k-points): 50 s on 4 vCPUs (Intel Xeon Platinum 8375C).", "r²SCAN single point with density of states (16 atoms, 75 k-points, 600-point k-mesh for the density of states): 11 s on 16 vCPUs (AMD EPYC).", "r²SCAN+SOC single point with density of states (16 atoms, 75 k-points, 600-point k-mesh for the density of states): 3 s on one H100 GPU.", "Together these used 59 vCPU-minutes and 3 s of an H100."]}}